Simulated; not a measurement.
{"formula": "Rb3CuCd2F9", "space_group": "C2/m", "property": "effective masses", "method": {"name": "r²SCAN without spin–orbit coupling or phonons, as the bare bands' conductivity masses, averaged over each edge's carriers at 300 K", "program": "The DFT code and BoltzTraP2 26.3.1"}, "notes": ["A carrier's mass is the harmonic mean over directions.", "The distance to the next band is the least at one k-point, among the states within 0.1 eV of the edge.", "The moments are held in their order, which a real crystal may have lost at 300 K. Another order, even of nearly the same energy, can halve or double a heavy mass.", "Values are capped at 50 mₑ. A heavier mass is only rough, and the interpolation's noise can make it far too light.", "The remaining notes are on the crystal's structure and ground state.", "r²SCAN can choose the wrong magnetic order, or give one to a crystal that really has none."], "caution": "Some of these results are doubtful; see the notes after them.", "structure": {"cell": {"a": 10.454, "b": 6.128, "c": 7.458, "beta": 91.44}, "sites": [["Rb", "2a", 0, 0, 0], ["Rb", "4i", 0.3369, 0, 0.3326], ["Cu", "2c", 0, 0, 0.5], ["Cd", "4i", 0.33, 0, 0.821], ["F", "2b", 0, 0.5, 0], ["F", "4e", 0.25, 0.25, 0], ["F", "4i", 0.1443, 0, 0.6594], ["F", "8j", 0.0876, 0.2424, 0.3461]], "relaxed_in": "r²SCAN", "starting_structure": "a calculated one from the Alexandria database"}, "values": {"electron_mass_mₑ": 7.7, "electron_masses_by_direction_mₑ": {"along b": 4.0, "at 18° from [101]": 8.1, "along [10−1]": "over 50"}, "electron_density_of_states_mass_mₑ": 7.1, "effective_density_of_conduction_states_at_300_K_per_cm3": 4.7e+20, "distance_to_the_next_conduction_band_of_its_spin_eV": 1.72, "hole_mass_mₑ": 3.4, "hole_masses_by_direction_mₑ": {"along b": 1.6, "at 19° from [10−1]": 3.9, "along [101]": "over 50"}, "hole_density_of_states_mass_mₑ": 4.8, "effective_density_of_valence_states_at_300_K_per_cm3": 2.6e+20, "distance_to_the_next_valence_band_of_its_spin_eV": 0.63}, "ground_state": {"method": "r²SCAN", "program": "dft", "energy_above_hull_meV_per_atom": 12, "magnetic_order": "antiferromagnetic"}, "notes_on_the_results": {"notes": ["Electrons: 3.95 mₑ along b, 8.05 at 18° from [101] and 95 along [10−1], with a harmonic mean of 7.74. Their density-of-states mass, with all bands and valleys, is 7.05 mₑ. At the edge's own wavevector, the next band of its spin lies 2.63 eV higher. Among the states within 0.1 eV of the edge, that vertical distance falls to about 1.72 eV.", "Holes: 1.59 mₑ along b, 3.86 at 19° from [10−1] and 43000 along [101], with a harmonic mean of 3.38. Their density-of-states mass, with all bands and valleys, is 4.79 mₑ. At the edge's own wavevector, the next band of its spin lies 0.63 eV lower. Among the states within 0.1 eV of the edge, that vertical distance is no smaller.", "The gap of these bands, 0.95 eV, is well under HSE06's, 4.04, but HSE06 can overstate the gaps of such compounds, so either may be the nearer.", "The magnetic cell is twice as large as the crystal's primitive cell. That folds the bands, so the next band can be the same one, brought from another wavevector.", "The remaining notes are on the crystal's structure and ground state.", "The crystal's relaxation began in space group P-3m1 with 15 atoms in the primitive cell, and didn't keep that symmetry.", "Without a U, the gap in r²SCAN of a compound with moments on an open d shell can be several times too narrow."], "on_the_method": {"known_error": "We have no test on magnets or on bands as narrow as its electrons' and holes', whose masses depend strongly on the functional, and whose real carriers often hop as small polarons."}}, "run_times": {"this_property": ["r²SCAN single point with band energies, 6 runs (30 atoms, 72 k-points, spin-polarised): from 22 s (bands at 1 k-point) to 3.8 min (bands at 164 k-points) on 16 vCPUs (Intel Xeon), summing to 10 min.", "BoltzTraP2, band interpolation and Boltzmann transport (30 atoms, 4 bands, 322 irreducible k-points): 4 s on 4 vCPUs (Intel Xeon).", "Together these used 2.7 vCPU-hours."]}}